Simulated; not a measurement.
{"formula": "Ag3AsS3", "space_group": "R3c", "property": "Bader charges", "method": {"name": "r²SCAN, with Bader's analysis of the density", "program": "our DFT code", "known_error": "In our tests on over 100 crystals, our DFT code's and VASP's mean charges of an element differed by 0.01 e in the median, and by about 0.3 e at most, in perchlorates, where our DFT code's match a calculation with all the electrons."}, "notes": ["A Bader charge is not an oxidation state: in a salt it's usually smaller, and in an alloy it also counts how the atoms share the space.", "Our own script averages the atoms' charges, and gives any maximum of the density on a bond between two like atoms of a non-metal or metalloid to those atoms.", "The remaining notes are on the crystal's structure and ground state.", "r²SCAN puts Cu's and Ag's filled d levels too high, so such a compound's gap is typically 0.6 to 1.1 eV too narrow, and can close."], "caution": "The crystal's structure or ground state is in some doubt; see the notes after the results.", "structure": {"cell": {"a": 10.733, "c": 9.138}, "sites": [["Ag", "18b", -0.0374, 0.3757, 0], ["As", "6a", 0, 0, 0.3829], ["S", "18b", 0.1159, 0.2155, 0.5026]], "relaxed_in": "r²SCAN", "starting_structure": "a calculated one from the Materials Project"}, "values": {"mean_charges_e": {"Ag": 0.41, "As": 0.81, "S": -0.68}, "mean_basin_volumes_Å3": {"Ag": 20.9, "As": 20.5, "S": 22.9}}, "ground_state": {"method": "r²SCAN", "program": "our DFT code", "energy_above_hull_meV_per_atom": 0, "magnetic_order": "none"}, "notes_on_the_results": {"notes": ["The remaining notes are on the crystal's structure and ground state.", "The crystal's relaxation moved far from the starting structure."]}, "run_times": {"this_property": ["Our DFT code, r²SCAN single point with Bader charges (14 atoms, 144 k-points): 29 s on 4 vCPUs (AMD EPYC)."]}}